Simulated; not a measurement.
{"formula": "Ge5Se4S", "space_group": "C2/m", "property": "dielectric response", "method": {"name": "r²SCAN perturbation theory, at 0 K", "program": "dft", "known_error": "In our tests against measurements, in r²SCAN, electronic permittivities were typically 5% off (81 crystals)."}, "notes": ["HSE06, or a U, can also open a gap in a crystal that is really a metal, and an insulator's response then doesn't apply to it."], "caution": "Some of these results are doubtful; see the notes after them.", "structure": {"cell": {"a": 13.07, "b": 3.947, "c": 9.663, "beta": 119.5}, "sites": [["Ge", "2a", 0, 0, 0], ["Ge", "4i", 0.1965, 0, 0.7944], ["Ge", "4i", 0.4025, 0, 0.5953], ["Se", "4i", 0.1983, 0, 0.3027], ["Se", "4i", 0.3979, 0, 0.0983], ["S", "2c", 0, 0, 0.5]], "relaxed_in": "r²SCAN", "starting_structure": "a calculated one from the Alexandria database"}, "values": {"static_permittivity": null, "electronic_permittivity": null, "ionic_permittivity": null, "refractive_index": null, "principal_refractive_indices": null, "birefringence": null, "reflectance_below_the_gap": null, "electronic_polarisability_Å3_per_formula_unit": null, "static_permittivity_tensor": null, "electronic_permittivity_tensor": null, "born_charges_e": null, "infrared_active_frequencies_cm-1": null, "permittivity_that_each_adds": null, "other_optical_frequencies_cm-1": null, "highest_polar_longitudinal_frequency_cm-1": null}, "ground_state": {"method": "r²SCAN", "program": "dft", "energy_above_hull_meV_per_atom": 120, "magnetic_order": "none"}, "notes_on_the_results": {"notes": ["No permittivity is given. In r²SCAN the crystal has no gap, so it screens a steady field completely.", "The crystal has no gap in r²SCAN, and a separate run found one of 0.15 eV in HSE06.", "The remaining notes are on the crystal's structure and ground state.", "The ground state's bands, in r²SCAN, touch or overlap only slightly, and that functional can close a real gap."]}}